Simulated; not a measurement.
{"material": "amorphous Sn₃₁In₃₀Ga₂₂W₁₇ oxide", "nominal_atomic_percent": {"Ga": 7.56, "In": 10.31, "O": 65.64, "Sn": 10.65, "W": 5.84}, "how_its_cells_were_made": "The learned potential PET-MAD-S 1.6 cooled 6 melts of about 102 atoms (starting temperature 3600 to 4100 K) at 79 to 89 K/ps, with its pressure corrected to DFT's, to 45% of their starting temperature, and then to 300 K in a few ps. VASP, in r²SCAN+rVV10 without spin, then relaxed each glass's atoms and volume at 0 K. Springs kept the hot anions from pairing. So fast a quench leaves more disorder than a real glass has, and the composition may really crystallise or unmix.", "cell": "Number 6 of 6. One cell's values scatter about the glass's.", "atoms_in_the_cell": {"Ga": 8, "In": 10, "O": 67, "Sn": 11, "W": 6}, "structure": {"method": "A learned potential's quench, last relaxed in r²SCAN+rVV10 by our DFT code.", "cubic_cell_side_angstrom": 10.999, "positions_angstrom": {"Ga": [[9.51, 3.95, 8.78], [1.31, 6.76, 1.95], [10.43, 6.91, 8.02], [6.39, 0.85, 5.32], [6.87, 3.64, 4.11], [4.27, 2.44, 3.4], [2.97, 8.05, 10.49], [9.13, 6.1, 3.11]], "In": [[10.33, 1.96, 0.79], [3.32, 8.24, 3.55], [9.79, 6.13, 0.08], [1.02, 2.79, 3.98], [2.27, 2.95, 0.51], [7.07, 1.06, 2.07], [6.2, 6.69, 3.04], [7.89, 6.34, 6.08], [9.38, 2.91, 6.14], [9.12, 8.91, 1.56]], "O": [[9.77, 6.71, 4.74], [4.08, 6.24, 3.09], [9.56, 10.38, 5.83], [3.73, 3.42, 2.0], [10.99, 3.03, 7.66], [1.78, 9.61, 5.88], [2.04, 5.4, 1.0], [0.82, 6.55, 6.81], [10.56, 4.09, 4.71], [6.57, 8.49, 10.54], [5.81, 4.77, 9.27], [8.86, 7.6, 7.45], [10.13, 9.67, 3.25], [0.74, 2.9, 1.94], [10.52, 5.57, 9.24], [0.25, 8.56, 8.27], [7.22, 2.11, 0.04], [7.5, 2.43, 5.33], [6.16, 7.17, 7.82], [4.46, 9.5, 7.66], [9.81, 8.35, 10.7], [7.02, 3.1, 2.4], [0.98, 2.16, 10.1], [4.4, 6.78, 10.83], [9.41, 3.55, 10.61], [10.52, 6.99, 1.87], [6.76, 10.96, 6.92], [5.26, 8.55, 2.23], [4.43, 9.48, 4.87], [0.37, 0.3, 8.42], [8.0, 7.46, 2.51], [3.37, 7.23, 5.95], [2.34, 8.18, 1.33], [4.3, 4.73, 7.07], [5.55, 1.19, 3.7], [1.54, 7.04, 3.76], [5.04, 3.79, 4.47], [2.75, 1.62, 4.04], [3.99, 9.55, 10.93], [8.91, 4.76, 7.12], [2.83, 7.47, 8.81], [7.67, 10.91, 4.16], [2.85, 0.88, 0.83], [8.56, 2.33, 8.2], [2.69, 3.13, 8.37], [1.45, 9.65, 10.52], [5.68, 6.49, 5.16], [0.44, 0.01, 1.51], [10.55, 1.46, 4.82], [5.33, 2.28, 8.27], [7.14, 8.46, 5.65], [9.2, 1.2, 2.54], [7.83, 5.76, 10.39], [2.56, 10.11, 3.02], [6.1, 0.09, 9.46], [6.05, 5.32, 1.35], [9.56, 0.41, 10.67], [1.88, 1.33, 6.54], [3.79, 3.96, 10.44], [8.72, 10.21, 8.7], [3.29, 0.61, 8.74], [9.09, 4.88, 1.73], [7.65, 5.29, 4.17], [4.57, 0.86, 6.26], [2.16, 4.55, 4.86], [5.31, 0.25, 1.22], [7.49, 10.14, 1.25]], "Sn": [[6.16, 6.71, 9.74], [7.58, 4.06, 0.65], [7.97, 0.98, 9.51], [2.99, 0.02, 5.22], [5.23, 8.17, 6.3], [1.99, 8.2, 7.23], [8.23, 9.48, 6.95], [3.96, 5.36, 5.16], [0.54, 5.82, 5.02], [10.58, 9.89, 9.64], [4.06, 5.24, 1.13]], "W": [[9.48, 0.08, 4.1], [4.43, 3.78, 8.6], [2.04, 10.38, 1.21], [4.87, 0.24, 8.08], [5.65, 9.56, 0.78], [1.28, 1.84, 8.18]]}}, "density": {"method": "The volume that VASP's r²SCAN+rVV10 gave after the learned potential's quench.", "known_error": "It was 4% from the measured density (root mean square) in 45 oxide glasses and dense films.", "g_per_cm3": 6.47}, "thermal_conductivity": {"method": "Calculated by the harmonic theory of Allen and Feldman, in r²SCAN+rVV10 without spin, by our plane-wave PAW DFT code. That relaxed the cell's atoms again at its volume, to 0.003 eV/Å, and found its force constants by perturbation theory, at 500 eV and Γ. They were interpolated to 4×4×4 wavevectors, with the long-ranged forces of the Born charges. A mode's diffusivity sums its couplings to the others by the heat flux, and we gave that sum's delta function a Gaussian's standard deviation of 1 meV, which is four spacings of the lower half of the modes. The modes have Bose–Einstein statistics, and the structure is frozen at every temperature. Anharmonicity, the long free paths of sound waves, any electrons' heat and a film's interfaces are left out.", "known_error": "It usually reads low, and it failed its check on films. For about 55 bulk oxide glasses at room temperature, it gave a median 0.8 of the measured value, and 0.65 to 1.1 for eight in ten. About a quarter of those were measured as diffusivities, which we multiplied by our own heat capacities. For 19 oxide and nitride films the median was 0.8 too, but that range was 0.5 to 1.6, and it predicted the changes between one laboratory's films no better than assuming none. In–Zn and In–Ga–Zn oxides read 0.45 to 0.75, and no oxide of Hf or Zr could be checked. Other temperatures are nearly unchecked, and the cold values can be much lower still, as Si₃N₄'s was at 100 K.", "at_300_k_w_per_m_k": 0.734, "along_x_y_and_z_at_300_k_w_per_m_k": [0.726, 0.739, 0.738], "by_temperature_w_per_m_k": {"100 K": 0.409, "150 K": 0.536, "200 K": 0.625, "250 K": 0.688, "300 K": 0.734, "400 K": 0.793, "500 K": 0.826, "600 K": 0.846}}, "dielectric_response": {"method": "Perturbation theory in r²SCAN+rVV10 by our DFT code, on a shifted 2×2×2 mesh, with the ions' part from the harmonic modes at Γ. One soft mode can dominate that part in a cell.", "known_error": "These weren't themselves checked against measurements. In 356 oxide cells both constants were a median 2% above those of a method in VASP, whose static constant erred by about 25% against measured oxides. That one was 1.6 to 1.8 times too high for five of nine films with much La or Zr, and only 0.4 to 0.6 of the four highest measured constants, those of Nb₂O₅, SrTa₂O₆, LaLuO₃ and a bismuth borate.", "electronic_dielectric_constant": 4.15, "static_dielectric_constant": 16.7, "mean_born_charges_e": {"Ga": 3.01, "In": 3.47, "O": -2.11, "Sn": 4.28, "W": 5.89}}, "run_times": ["r²SCAN+rVV10 relaxation, perturbation theory with a field and Allen–Feldman sums in our DFT code (102 atoms): 679 s on 16 vCPUs (AMD EPYC)."]}